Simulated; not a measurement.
{"material": "amorphous Sr₀.₈In₀.₂O₀.₆₇N₀.₂₉ on 4H-SiC", "family": "amorphous insulators on GaN and silicon carbide", "design": {"channel": "4H-SiC", "host": "Sr", "guest": "In", "share": 0.2, "nitrogen": 0.3}, "what": "one periodic stack of amorphous Sr₀.₈In₀.₂O₀.₆₇N₀.₂₉ and 4H-SiC(0001), with two interfaces", "formula": "In10Sr41C120H24N18O41Si120", "method": "Quenched from the melt with the learned potential PET-MAD, and partly relaxed in r²SCAN with the channel's inner planes held. The barriers use this stack's line-up, HSE06 edges for the channel, and dielectric-dependent PBE0 edges for the vibrating glass. The channel is two mirrored halves, whose backs are capped with hydrogen and face each other across a gap.", "check_against_measurements": {"summary": "Barriers for holes were compared with 18 photoemission values from three groups, mostly of simple oxides on GaN. A change of insulator within one group's values was 0.63 eV off, against 1.03 eV for predicting no change, but among the metal oxides alone it was hardly better than predicting no change. Barriers for electrons failed the same check (1.6 eV off, no better than no change), and oxynitrides, the interface's own dipole and the other properties are unchecked.", "properties": {"barrier for holes": {"bar": "missed, with an error in a change of 0.63 eV, where 0.5 was allowed and predicting no change gives 1.03", "least_change_taken_as_resolved": "0.65 eV"}}, "failed": {"barrier for electrons": "an error in a change of 1.63 eV, against a bar of 0.50 and 1.60 for predicting no change"}}, "known_limit": "Against 12 measured cases on GaN and SiC, ten of this method's conduction edges were within about 0.8 eV, as often high as low. MgO's was about 3 eV too low, and that of an oxide of Al and Ti 1.5 eV too high. So a change in the barrier for electrons between insulators was no better than predicting none.", "caveats": ["By our own rule, a cell is partly crystallised if its cations' strongest Bragg peak is over half a perfect crystal's. Glassy ones have 0.15 to 0.4 of it, and some lie between.", "The hybrid's gaps of these glasses can miss those of real films by about 2 eV either way. Silica's is 9.9 eV against a measured 8.9 (Afanas'ev and Stesmans, 2000), and MgO's barriers on GaN are 2.3 eV for holes and 0.1 for electrons, against a measured 1.2 and 2.8 (Supardan and colleagues, 2019)."], "quench_ps": 13.8, "partly_crystallised": false, "strongest_bragg_peak_of_the_cations": 0.276, "barriers_ev": {"electrons": null, "holes": null}, "r2scan_gap_at_one_k_point_ev": 0.054, "largest_force_left_ev_angstrom": 0.314, "structure_from_learned_potential": {"lattice_angstrom": [[9.228, 5.328, 0.0], [-9.228, 5.328, 0.0], [0.0, 0.0, 52.734]], "sites_fractional": [["Si", 0.0003, 0.4983, 0.5196], ["Si", 0.1615, 0.826, 0.5216], ["Si", 0.0028, 0.0001, 0.5213], ["Si", 0.1669, 0.3344, 0.5201], ["Si", 0.3387, 0.669, 0.5211], ["Si", 0.3329, 0.1741, 0.5216], ["Si", 0.5062, 0.5043, 0.511], ["Si", 0.6651, 0.8388, 0.5207], ["Si", 0.5003, 0.0021, 0.523], ["Si", 0.672, 0.3349, 0.5228], ["Si", 0.828, 0.666, 0.5209], ["Si", 0.8382, 0.1665, 0.5198], ["C", 0.1701, 0.6648, 0.5081], ["C", 0.332, 0.0022, 0.51], ["C", 0.1673, 0.1687, 0.5078], ["C", 0.336, 0.5015, 0.5074], ["C", 0.4991, 0.8366, 0.5082], ["C", 0.5047, 0.3349, 0.5081], ["C", 0.6684, 0.6742, 0.5064], ["C", 0.8351, 0.999, 0.5078], ["C", 0.6677, 0.1673, 0.5089], ["C", 0.8333, 0.5006, 0.508], ["C", 0.9985, 0.8315, 0.5083], ["C", 0.0022, 0.3339, 0.5071], ["Si", 0.1675, 0.667, 0.4725], ["Si", 0.3326, 0.0001, 0.4735], ["Si", 0.1659, 0.166, 0.4725], ["Si", 0.3325, 0.5004, 0.4713], ["Si", 0.4996, 0.8349, 0.4727], ["Si", 0.501, 0.332, 0.4717], ["Si", 0.6683, 0.6695, 0.471], ["Si", 0.8337, 0.9998, 0.4725], ["Si", 0.6668, 0.1667, 0.473], ["Si", 0.8335, 0.4998, 0.4726], ["Si", 0.0001, 0.833, 0.4728], ["Si", 0.9999, 0.3328, 0.472], ["C", 0.1667, 0.5, 0.4601], ["C", 0.3333, 0.8333, 0.4601], ["C", 0.1667, 1.0, 0.4601], ["C", 0.3333, 0.3333, 0.4601], ["C", 0.5, 0.6667, 0.4601], ["C", 0.5, 0.1667, 0.4601], ["C", 0.6667, 0.5, 0.4601], ["C", 0.8333, 0.8333, 0.4601], ["C", 0.6667, 1.0, 0.4601], ["C", 0.8333, 0.3333, 0.4601], ["C", 0.0, 0.6667, 0.4601], ["C", 0.0, 0.1667, 0.4601], ["Si", 0.1667, 0.5, 0.4242], ["Si", 0.3333, 0.8333, 0.4242], ["Si", 0.1667, 1.0, 0.4242], ["Si", 0.3333, 0.3333, 0.4242], ["Si", 0.5, 0.6667, 0.4242], ["Si", 0.5, 0.1667, 0.4242], ["Si", 0.6667, 0.5, 0.4242], ["Si", 0.8333, 0.8333, 0.4242], ["Si", 0.6667, 1.0, 0.4242], ["Si", 0.8333, 0.3333, 0.4242], ["Si", 0.0, 0.6667, 0.4242], ["Si", 0.0, 0.1667, 0.4242], ["C", 0.1667, 0.6667, 0.4122], ["C", 0.3333, 0.0, 0.4122], ["C", 0.1667, 0.1667, 0.4122], ["C", 0.3333, 0.5, 0.4122], ["C", 0.5, 0.8333, 0.4122], ["C", 0.5, 0.3333, 0.4122], ["C", 0.6667, 0.6667, 0.4122], ["C", 0.8333, 0.0, 0.4122], ["C", 0.6667, 0.1667, 0.4122], ["C", 0.8333, 0.5, 0.4122], ["C", 0.0, 0.8333, 0.4122], ["C", 0.0, 0.3333, 0.4122], ["Si", 0.1667, 0.6667, 0.3764], ["Si", 0.3333, 0.0, 0.3764], ["Si", 0.1667, 0.1667, 0.3764], ["Si", 0.3333, 0.5, 0.3764], ["Si", 0.5, 0.8333, 0.3764], ["Si", 0.5, 0.3333, 0.3764], ["Si", 0.6667, 0.6667, 0.3764], ["Si", 0.8333, 0.0, 0.3764], ["Si", 0.6667, 0.1667, 0.3764], ["Si", 0.8333, 0.5, 0.3764], ["Si", 0.0, 0.8333, 0.3764], ["Si", 0.0, 0.3333, 0.3764], ["C", 1.0, 0.5, 0.3646], ["C", 0.1667, 0.8333, 0.3646], ["C", 0.0, 0.0, 0.3646], ["C", 0.1667, 0.3333, 0.3646], ["C", 0.3333, 0.6667, 0.3646], ["C", 0.3333, 0.1667, 0.3646], ["C", 0.5, 0.5, 0.3646], ["C", 0.6667, 0.8333, 0.3646], ["C", 0.5, 1.0, 0.3646], ["C", 0.6667, 0.3333, 0.3646], ["C", 0.8333, 0.6667, 0.3646], ["C", 0.8333, 0.1667, 0.3646], ["Si", 1.0, 0.5, 0.3287], ["Si", 0.1667, 0.8333, 0.3287], ["Si", 0.0, 0.0, 0.3287], ["Si", 0.1667, 0.3333, 0.3287], ["Si", 0.3333, 0.6667, 0.3287], ["Si", 0.3333, 0.1667, 0.3287], ["Si", 0.5, 0.5, 0.3287], ["Si", 0.6667, 0.8333, 0.3287], ["Si", 0.5, 1.0, 0.3287], ["Si", 0.6667, 0.3333, 0.3287], ["Si", 0.8333, 0.6667, 0.3287], ["Si", 0.8333, 0.1667, 0.3287], ["C", 0.1667, 0.6667, 0.3167], ["C", 0.3333, 0.0, 0.3167], ["C", 0.1667, 0.1667, 0.3167], ["C", 0.3333, 0.5, 0.3167], ["C", 0.5, 0.8333, 0.3167], ["C", 0.5, 0.3333, 0.3167], ["C", 0.6667, 0.6667, 0.3167], ["C", 0.8333, 0.0, 0.3167], ["C", 0.6667, 0.1667, 0.3167], ["C", 0.8333, 0.5, 0.3167], ["C", 0.0, 0.8333, 0.3167], ["C", 0.0, 0.3333, 0.3167], ["H", 0.1667, 0.6667, 0.2964], ["H", 0.3333, 0.0, 0.2964], ["H", 0.1667, 0.1667, 0.2964], ["H", 0.3333, 0.5, 0.2964], ["H", 0.5, 0.8333, 0.2964], ["H", 0.5, 0.3333, 0.2964], ["H", 0.6667, 0.6667, 0.2964], ["H", 0.8333, 0.0, 0.2964], ["H", 0.6667, 0.1667, 0.2964], ["H", 0.8333, 0.5, 0.2964], ["H", 0.0, 0.8333, 0.2964], ["H", 0.0, 0.3333, 0.2964], ["Si", 0.0088, 0.506, 0.9965], ["Si", 0.1639, 0.8419, 0.9987], ["Si", 0.0019, 0.0077, 0.9991], ["Si", 0.1922, 0.3342, 0.0032], ["Si", 0.3406, 0.6588, 0.9969], ["Si", 0.3334, 0.1886, 0.0036], ["Si", 0.4774, 0.4787, 0.0016], ["Si", 0.6672, 0.8336, 0.9984], ["Si", 0.496, 0.995, 0.9953], ["Si", 0.6599, 0.3278, 0.9985], ["Si", 0.8269, 0.6609, 0.9953], ["Si", 0.8375, 0.1721, 0.998], ["C", 0.1721, 0.6732, 0.0097], ["C", 0.3342, 0.01, 0.0101], ["C", 0.1607, 0.1609, 0.0156], ["C", 0.3348, 0.5042, 0.0156], ["C", 0.4999, 0.8327, 0.0107], ["C", 0.5073, 0.3354, 0.015], ["C", 0.6584, 0.6585, 0.0096], ["C", 0.8332, 0.0024, 0.0112], ["C", 0.6664, 0.1645, 0.0104], ["C", 0.8349, 0.4968, 0.0096], ["C", 0.9931, 0.8329, 0.0107], ["C", 0.0121, 0.3374, 0.0096], ["Si", 0.1678, 0.6678, 0.0462], ["Si", 0.334, 0.0019, 0.0467], ["Si", 0.165, 0.1649, 0.0496], ["Si", 0.3339, 0.5018, 0.0494], ["Si", 0.4998, 0.8334, 0.0464], ["Si", 0.5021, 0.3339, 0.0491], ["Si", 0.6648, 0.6646, 0.0464], ["Si", 0.8329, 0.0004, 0.0469], ["Si", 0.6662, 0.1655, 0.0464], ["Si", 0.834, 0.4998, 0.0461], ["Si", 0.998, 0.8326, 0.0466], ["Si", 0.0023, 0.3344, 0.0467], ["C", 0.1667, 0.5, 0.0596], ["C", 0.3333, 0.8333, 0.0596], ["C", 0.1667, 1.0, 0.0596], ["C", 0.3333, 0.3333, 0.0596], ["C", 0.5, 0.6667, 0.0596], ["C", 0.5, 0.1667, 0.0596], ["C", 0.6667, 0.5, 0.0596], ["C", 0.8333, 0.8333, 0.0596], ["C", 0.6667, 1.0, 0.0596], ["C", 0.8333, 0.3333, 0.0596], ["C", 0.0, 0.6667, 0.0596], ["C", 0.0, 0.1667, 0.0596], ["Si", 0.1667, 0.5, 0.0955], ["Si", 0.3333, 0.8333, 0.0955], ["Si", 0.1667, 1.0, 0.0955], ["Si", 0.3333, 0.3333, 0.0955], ["Si", 0.5, 0.6667, 0.0955], ["Si", 0.5, 0.1667, 0.0955], ["Si", 0.6667, 0.5, 0.0955], ["Si", 0.8333, 0.8333, 0.0955], ["Si", 0.6667, 1.0, 0.0955], ["Si", 0.8333, 0.3333, 0.0955], ["Si", 0.0, 0.6667, 0.0955], ["Si", 0.0, 0.1667, 0.0955], ["C", 0.1667, 0.6667, 0.1075], ["C", 0.3333, 0.0, 0.1075], ["C", 0.1667, 0.1667, 0.1075], ["C", 0.3333, 0.5, 0.1075], ["C", 0.5, 0.8333, 0.1075], ["C", 0.5, 0.3333, 0.1075], ["C", 0.6667, 0.6667, 0.1075], ["C", 0.8333, 0.0, 0.1075], ["C", 0.6667, 0.1667, 0.1075], ["C", 0.8333, 0.5, 0.1075], ["C", 0.0, 0.8333, 0.1075], ["C", 0.0, 0.3333, 0.1075], ["Si", 0.1667, 0.6667, 0.1432], ["Si", 0.3333, 0.0, 0.1432], ["Si", 0.1667, 0.1667, 0.1432], ["Si", 0.3333, 0.5, 0.1432], ["Si", 0.5, 0.8333, 0.1432], ["Si", 0.5, 0.3333, 0.1432], ["Si", 0.6667, 0.6667, 0.1432], ["Si", 0.8333, 0.0, 0.1432], ["Si", 0.6667, 0.1667, 0.1432], ["Si", 0.8333, 0.5, 0.1432], ["Si", 0.0, 0.8333, 0.1432], ["Si", 0.0, 0.3333, 0.1432], ["C", 1.0, 0.5, 0.1551], ["C", 0.1667, 0.8333, 0.1551], ["C", 0.0, 0.0, 0.1551], ["C", 0.1667, 0.3333, 0.1551], ["C", 0.3333, 0.6667, 0.1551], ["C", 0.3333, 0.1667, 0.1551], ["C", 0.5, 0.5, 0.1551], ["C", 0.6667, 0.8333, 0.1551], ["C", 0.5, 1.0, 0.1551], ["C", 0.6667, 0.3333, 0.1551], ["C", 0.8333, 0.6667, 0.1551], ["C", 0.8333, 0.1667, 0.1551], ["Si", 1.0, 0.5, 0.191], ["Si", 0.1667, 0.8333, 0.191], ["Si", 0.0, 0.0, 0.191], ["Si", 0.1667, 0.3333, 0.191], ["Si", 0.3333, 0.6667, 0.191], ["Si", 0.3333, 0.1667, 0.191], ["Si", 0.5, 0.5, 0.191], ["Si", 0.6667, 0.8333, 0.191], ["Si", 0.5, 1.0, 0.191], ["Si", 0.6667, 0.3333, 0.191], ["Si", 0.8333, 0.6667, 0.191], ["Si", 0.8333, 0.1667, 0.191], ["C", 0.1667, 0.6667, 0.2029], ["C", 0.3333, 0.0, 0.2029], ["C", 0.1667, 0.1667, 0.2029], ["C", 0.3333, 0.5, 0.2029], ["C", 0.5, 0.8333, 0.2029], ["C", 0.5, 0.3333, 0.2029], ["C", 0.6667, 0.6667, 0.2029], ["C", 0.8333, 0.0, 0.2029], ["C", 0.6667, 0.1667, 0.2029], ["C", 0.8333, 0.5, 0.2029], ["C", 0.0, 0.8333, 0.2029], ["C", 0.0, 0.3333, 0.2029], ["H", 0.1667, 0.6667, 0.2232], ["H", 0.3333, 0.0, 0.2232], ["H", 0.1667, 0.1667, 0.2232], ["H", 0.3333, 0.5, 0.2232], ["H", 0.5, 0.8333, 0.2232], ["H", 0.5, 0.3333, 0.2232], ["H", 0.6667, 0.6667, 0.2232], ["H", 0.8333, 0.0, 0.2232], ["H", 0.6667, 0.1667, 0.2232], ["H", 0.8333, 0.5, 0.2232], ["H", 0.0, 0.8333, 0.2232], ["H", 0.0, 0.3333, 0.2232], ["Sr", 0.5795, 0.6185, 0.9457], ["Sr", 0.3487, 0.6286, 0.7666], ["O", 0.9948, 0.4892, 0.55], ["O", 0.8856, 0.4301, 0.75], ["Sr", 0.6874, 0.0106, 0.941], ["Sr", 0.566, 0.3284, 0.6828], ["O", 0.2627, 0.4275, 0.6052], ["O", 0.816, 0.0966, 0.7345], ["Sr", 0.8046, 0.4573, 0.941], ["Sr", 0.1602, 0.5754, 0.5835], ["Sr", 0.1806, 0.9129, 0.7813], ["O", 0.7271, 0.8766, 0.9053], ["Sr", 0.4078, 0.6528, 0.6343], ["In", 0.8931, 0.2644, 0.8325], ["Sr", 0.6825, 0.883, 0.7035], ["O", 0.0332, 0.0542, 0.9693], ["N", 0.3475, 0.8574, 0.8459], ["O", 0.6554, 0.8361, 0.551], ["Sr", 0.0349, 0.1919, 0.5816], ["O", 0.1774, 0.6835, 0.7902], ["O", 0.8099, 0.1732, 0.6047], ["O", 0.6836, 0.8417, 0.9679], ["O", 0.1765, 0.9703, 0.7345], ["O", 0.672, 0.5215, 0.9064], ["Sr", 0.792, 0.9809, 0.6361], ["O", 0.2679, 0.2162, 0.8611], ["O", 0.9084, 0.7482, 0.7716], ["O", 0.9377, 0.5607, 0.6052], ["Sr", 0.9821, 0.8677, 0.9405], ["N", 0.4765, 0.9788, 0.9637], ["N", 0.8146, 0.654, 0.9637], ["Sr", 0.3351, 0.2284, 0.7437], ["Sr", 0.997, 0.282, 0.7659], ["O", 0.1822, 0.3562, 0.5501], ["N", 0.347, 0.61, 0.9665], ["N", 0.499, 0.0033, 0.5556], ["Sr", 0.8543, 0.367, 0.6373], ["N", 0.4116, 0.4351, 0.7881], ["Sr", 0.6687, 0.1976, 0.7513], ["Sr", 0.1089, 0.0337, 0.6864], ["Sr", 0.2596, 0.7534, 0.9444], ["In", 0.8422, 0.5232, 0.5702], ["In", 0.7472, 0.708, 0.8826], ["N", 0.4384, 0.1164, 0.782], ["N", 0.0305, 0.9975, 0.618], ["O", 0.0461, 0.0872, 0.7882], ["Sr", 0.5587, 0.8537, 0.8676], ["N", 0.3307, 0.3252, 0.9797], ["O", 0.0202, 0.5102, 0.9655], ["Sr", 0.0994, 0.3325, 0.9504], ["Sr", 0.549, 0.3862, 0.8662], ["O", 0.5184, 0.8361, 0.6691], ["O", 0.1614, 0.3172, 0.7312], ["Sr", 0.4148, 0.452, 0.5705], ["N", 0.6728, 0.4793, 0.8223], ["O", 0.5171, 0.6799, 0.7314], ["Sr", 0.8471, 0.9077, 0.8133], ["Sr", 0.275, 0.9994, 0.5769], ["Sr", 0.2113, 0.2643, 0.8171], ["In", 0.5263, 0.3144, 0.7989], ["Sr", 0.9763, 0.6596, 0.7292], ["N", 0.8934, 0.543, 0.6792], ["N", 0.7859, 0.0572, 0.8466], ["O", 0.3211, 0.2895, 0.6791], ["O", 0.8768, 0.8165, 0.7077], ["N", 0.3233, 0.8164, 0.6075], ["Sr", 0.3283, 0.5117, 0.7017], ["Sr", 0.9526, 0.9692, 0.7461], ["O", 0.2206, 0.941, 0.9154], ["N", 0.5962, 0.7834, 0.7968], ["N", 0.1114, 0.4318, 0.8337], ["O", 0.3413, 0.2067, 0.5515], ["Sr", 0.9416, 0.0824, 0.8841], ["Sr", 0.4487, 0.9828, 0.6457], ["O", 0.2021, 0.6612, 0.7156], ["O", 0.9415, 0.1222, 0.672], ["O", 0.0663, 0.2999, 0.9067], ["In", 0.5403, 0.5951, 0.8204], ["N", 0.6686, 0.3329, 0.5553], ["Sr", 0.2448, 0.427, 0.875], ["O", 0.1599, 0.8623, 0.9683], ["In", 0.6946, 0.1703, 0.5725], ["O", 0.1494, 0.8027, 0.5516], ["O", 0.1699, 0.4907, 0.6633], ["O", 0.7988, 0.2458, 0.7971], ["In", 0.2231, 0.6609, 0.8287], ["O", 0.6166, 0.3127, 0.9685], ["Sr", 0.9567, 0.29, 0.703], ["Sr", 0.3615, 0.1111, 0.9491], ["Sr", 0.9001, 0.5282, 0.7925], ["Sr", 0.0772, 0.7952, 0.6274], ["In", 0.8005, 0.6781, 0.6743], ["O", 0.0127, 0.0062, 0.5516], ["N", 0.7824, 0.6516, 0.5515], ["O", 0.8533, 0.1656, 0.5501], ["O", 0.6077, 0.7848, 0.6053], ["In", 0.1226, 0.6438, 0.6782], ["Sr", 0.2227, 0.9645, 0.872], ["Sr", 0.3517, 0.9273, 0.7115], ["Sr", 0.1708, 0.2729, 0.6435], ["In", 0.4875, 0.8337, 0.5789], ["O", 0.2115, 0.8727, 0.6707], ["Sr", 0.5599, 0.0007, 0.8101], ["Sr", 0.8251, 0.8371, 0.5803], ["N", 0.5212, 0.6047, 0.8621], ["Sr", 0.6498, 0.6388, 0.7631], ["O", 0.5076, 0.1845, 0.7193], ["O", 0.8491, 0.1925, 0.9674], ["O", 0.6267, 0.2182, 0.6524], ["O", 0.3533, 0.6558, 0.5517]]}, "structure_after_r2scan": {"lattice_angstrom": [[9.228, 5.328, 0.0], [-9.228, 5.328, 0.0], [0.0, 0.0, 52.734]], "sites_fractional": [["Si", 0.0009, 0.498, 0.5194], ["Si", 0.1605, 0.8252, 0.5217], ["Si", 0.0007, 0.9983, 0.521], ["Si", 0.1667, 0.3339, 0.52], ["Si", 0.3379, 0.6675, 0.5207], ["Si", 0.3302, 0.1708, 0.5215], ["Si", 0.504, 0.5029, 0.5112], ["Si", 0.6656, 0.8379, 0.5203], ["Si", 0.5004, 0.0012, 0.5225], ["Si", 0.6686, 0.3332, 0.5223], ["Si", 0.8241, 0.6624, 0.5203], ["Si", 0.8392, 0.167, 0.5197], ["C", 0.1693, 0.6646, 0.5083], ["C", 0.3309, 0.0003, 0.5102], ["C", 0.1652, 0.1666, 0.508], ["C", 0.3346, 0.5003, 0.5073], ["C", 0.499, 0.8355, 0.5083], ["C", 0.5023, 0.3332, 0.5084], ["C", 0.6666, 0.6726, 0.5064], ["C", 0.8344, 0.9987, 0.5078], ["C", 0.6678, 0.1662, 0.5091], ["C", 0.8321, 0.4976, 0.5081], ["C", 0.9965, 0.829, 0.5086], ["C", 0.0018, 0.3334, 0.5072], ["Si", 0.1676, 0.667, 0.4725], ["Si", 0.3324, 0.9995, 0.4733], ["Si", 0.1656, 0.1658, 0.4724], ["Si", 0.3326, 0.5001, 0.4711], ["Si", 0.4997, 0.8347, 0.4725], ["Si", 0.5005, 0.3321, 0.4715], ["Si", 0.6679, 0.6693, 0.4708], ["Si", 0.8336, 1.0, 0.4723], ["Si", 0.667, 0.1668, 0.4728], ["Si", 0.8335, 0.4996, 0.4723], ["Si", 0.9995, 0.8323, 0.4727], ["Si", 0.0001, 0.3328, 0.4719], ["C", 0.1667, 0.5, 0.4601], ["C", 0.3333, 0.8333, 0.4601], ["C", 0.1667, 1.0, 0.4601], ["C", 0.3333, 0.3333, 0.4601], ["C", 0.5, 0.6667, 0.4601], ["C", 0.5, 0.1667, 0.4601], ["C", 0.6667, 0.5, 0.4601], ["C", 0.8333, 0.8333, 0.4601], ["C", 0.6667, 1.0, 0.4601], ["C", 0.8333, 0.3333, 0.4601], ["C", 0.0, 0.6667, 0.4601], ["C", 0.0, 0.1667, 0.4601], ["Si", 0.1667, 0.5, 0.4242], ["Si", 0.3333, 0.8333, 0.4242], ["Si", 0.1667, 1.0, 0.4242], ["Si", 0.3333, 0.3333, 0.4242], ["Si", 0.5, 0.6667, 0.4242], ["Si", 0.5, 0.1667, 0.4242], ["Si", 0.6667, 0.5, 0.4242], ["Si", 0.8333, 0.8333, 0.4242], ["Si", 0.6667, 1.0, 0.4242], ["Si", 0.8333, 0.3333, 0.4242], ["Si", 0.0, 0.6667, 0.4242], ["Si", 0.0, 0.1667, 0.4242], ["C", 0.1667, 0.6667, 0.4122], ["C", 0.3333, 0.0, 0.4122], ["C", 0.1667, 0.1667, 0.4122], ["C", 0.3333, 0.5, 0.4122], ["C", 0.5, 0.8333, 0.4122], ["C", 0.5, 0.3333, 0.4122], ["C", 0.6667, 0.6667, 0.4122], ["C", 0.8333, 0.0, 0.4122], ["C", 0.6667, 0.1667, 0.4122], ["C", 0.8333, 0.5, 0.4122], ["C", 0.0, 0.8333, 0.4122], ["C", 0.0, 0.3333, 0.4122], ["Si", 0.1667, 0.6667, 0.3764], ["Si", 0.3333, 0.0, 0.3764], ["Si", 0.1667, 0.1667, 0.3764], ["Si", 0.3333, 0.5, 0.3764], ["Si", 0.5, 0.8333, 0.3764], ["Si", 0.5, 0.3333, 0.3764], ["Si", 0.6667, 0.6667, 0.3764], ["Si", 0.8333, 0.0, 0.3764], ["Si", 0.6667, 0.1667, 0.3764], ["Si", 0.8333, 0.5, 0.3764], ["Si", 0.0, 0.8333, 0.3764], ["Si", 0.0, 0.3333, 0.3764], ["C", 1.0, 0.5, 0.3646], ["C", 0.1667, 0.8333, 0.3646], ["C", 0.0, 0.0, 0.3646], ["C", 0.1667, 0.3333, 0.3646], ["C", 0.3333, 0.6667, 0.3646], ["C", 0.3333, 0.1667, 0.3646], ["C", 0.5, 0.5, 0.3646], ["C", 0.6667, 0.8333, 0.3646], ["C", 0.5, 1.0, 0.3646], ["C", 0.6667, 0.3333, 0.3646], ["C", 0.8333, 0.6667, 0.3646], ["C", 0.8333, 0.1667, 0.3646], ["Si", 1.0, 0.5, 0.3287], ["Si", 0.1667, 0.8333, 0.3287], ["Si", 0.0, 0.0, 0.3287], ["Si", 0.1667, 0.3333, 0.3287], ["Si", 0.3333, 0.6667, 0.3287], ["Si", 0.3333, 0.1667, 0.3287], ["Si", 0.5, 0.5, 0.3287], ["Si", 0.6667, 0.8333, 0.3287], ["Si", 0.5, 1.0, 0.3287], ["Si", 0.6667, 0.3333, 0.3287], ["Si", 0.8333, 0.6667, 0.3287], ["Si", 0.8333, 0.1667, 0.3287], ["C", 0.1667, 0.6667, 0.3167], ["C", 0.3333, 0.0, 0.3167], ["C", 0.1667, 0.1667, 0.3167], ["C", 0.3333, 0.5, 0.3167], ["C", 0.5, 0.8333, 0.3167], ["C", 0.5, 0.3333, 0.3167], ["C", 0.6667, 0.6667, 0.3167], ["C", 0.8333, 0.0, 0.3167], ["C", 0.6667, 0.1667, 0.3167], ["C", 0.8333, 0.5, 0.3167], ["C", 0.0, 0.8333, 0.3167], ["C", 0.0, 0.3333, 0.3167], ["H", 0.1667, 0.6667, 0.2964], ["H", 0.3333, 0.0, 0.2964], ["H", 0.1667, 0.1667, 0.2964], ["H", 0.3333, 0.5, 0.2964], ["H", 0.5, 0.8333, 0.2964], ["H", 0.5, 0.3333, 0.2964], ["H", 0.6667, 0.6667, 0.2964], ["H", 0.8333, 0.0, 0.2964], ["H", 0.6667, 0.1667, 0.2964], ["H", 0.8333, 0.5, 0.2964], ["H", 0.0, 0.8333, 0.2964], ["H", 0.0, 0.3333, 0.2964], ["Si", 0.0075, 0.5009, 0.9968], ["Si", 0.1609, 0.8378, 0.999], ["Si", 0.0026, 0.0067, 0.9997], ["Si", 0.1893, 0.3335, 0.0035], ["Si", 0.3436, 0.672, 0.9987], ["Si", 0.3331, 0.1888, 0.0034], ["Si", 0.4789, 0.4796, 0.002], ["Si", 0.6719, 0.8328, 0.9988], ["Si", 0.4942, 0.9893, 0.9976], ["Si", 0.6541, 0.3205, 0.999], ["Si", 0.825, 0.656, 0.996], ["Si", 0.8327, 0.1667, 0.9983], ["C", 0.1704, 0.6714, 0.0097], ["C", 0.3324, 0.0073, 0.0096], ["C", 0.1616, 0.1612, 0.0155], ["C", 0.3342, 0.5076, 0.0145], ["C", 0.5055, 0.8331, 0.0122], ["C", 0.5054, 0.3344, 0.0149], ["C", 0.6589, 0.6573, 0.0099], ["C", 0.8343, 0.0017, 0.0113], ["C", 0.6637, 0.1598, 0.0109], ["C", 0.832, 0.4907, 0.0092], ["C", 0.9918, 0.8304, 0.0106], ["C", 0.0083, 0.3331, 0.0094], ["Si", 0.167, 0.6674, 0.0466], ["Si", 0.3337, 0.0024, 0.047], ["Si", 0.165, 0.1648, 0.0497], ["Si", 0.3335, 0.5028, 0.0491], ["Si", 0.5014, 0.834, 0.0476], ["Si", 0.502, 0.3339, 0.0493], ["Si", 0.6647, 0.6642, 0.0468], ["Si", 0.8332, 0.0003, 0.0472], ["Si", 0.6659, 0.1647, 0.047], ["Si", 0.8334, 0.4986, 0.0463], ["Si", 0.9976, 0.8322, 0.0468], ["Si", 0.0019, 0.3333, 0.0469], ["C", 0.1667, 0.5, 0.0596], ["C", 0.3333, 0.8333, 0.0596], ["C", 0.1667, 1.0, 0.0596], ["C", 0.3333, 0.3333, 0.0596], ["C", 0.5, 0.6667, 0.0596], ["C", 0.5, 0.1667, 0.0596], ["C", 0.6667, 0.5, 0.0596], ["C", 0.8333, 0.8333, 0.0596], ["C", 0.6667, 1.0, 0.0596], ["C", 0.8333, 0.3333, 0.0596], ["C", 0.0, 0.6667, 0.0596], ["C", 0.0, 0.1667, 0.0596], ["Si", 0.1667, 0.5, 0.0955], ["Si", 0.3333, 0.8333, 0.0955], ["Si", 0.1667, 1.0, 0.0955], ["Si", 0.3333, 0.3333, 0.0955], ["Si", 0.5, 0.6667, 0.0955], ["Si", 0.5, 0.1667, 0.0955], ["Si", 0.6667, 0.5, 0.0955], ["Si", 0.8333, 0.8333, 0.0955], ["Si", 0.6667, 1.0, 0.0955], ["Si", 0.8333, 0.3333, 0.0955], ["Si", 0.0, 0.6667, 0.0955], ["Si", 0.0, 0.1667, 0.0955], ["C", 0.1667, 0.6667, 0.1075], ["C", 0.3333, 0.0, 0.1075], ["C", 0.1667, 0.1667, 0.1075], ["C", 0.3333, 0.5, 0.1075], ["C", 0.5, 0.8333, 0.1075], ["C", 0.5, 0.3333, 0.1075], ["C", 0.6667, 0.6667, 0.1075], ["C", 0.8333, 0.0, 0.1075], ["C", 0.6667, 0.1667, 0.1075], ["C", 0.8333, 0.5, 0.1075], ["C", 0.0, 0.8333, 0.1075], ["C", 0.0, 0.3333, 0.1075], ["Si", 0.1667, 0.6667, 0.1432], ["Si", 0.3333, 0.0, 0.1432], ["Si", 0.1667, 0.1667, 0.1432], ["Si", 0.3333, 0.5, 0.1432], ["Si", 0.5, 0.8333, 0.1432], ["Si", 0.5, 0.3333, 0.1432], ["Si", 0.6667, 0.6667, 0.1432], ["Si", 0.8333, 0.0, 0.1432], ["Si", 0.6667, 0.1667, 0.1432], ["Si", 0.8333, 0.5, 0.1432], ["Si", 0.0, 0.8333, 0.1432], ["Si", 0.0, 0.3333, 0.1432], ["C", 1.0, 0.5, 0.1551], ["C", 0.1667, 0.8333, 0.1551], ["C", 0.0, 0.0, 0.1551], ["C", 0.1667, 0.3333, 0.1551], ["C", 0.3333, 0.6667, 0.1551], ["C", 0.3333, 0.1667, 0.1551], ["C", 0.5, 0.5, 0.1551], ["C", 0.6667, 0.8333, 0.1551], ["C", 0.5, 1.0, 0.1551], ["C", 0.6667, 0.3333, 0.1551], ["C", 0.8333, 0.6667, 0.1551], ["C", 0.8333, 0.1667, 0.1551], ["Si", 1.0, 0.5, 0.191], ["Si", 0.1667, 0.8333, 0.191], ["Si", 0.0, 0.0, 0.191], ["Si", 0.1667, 0.3333, 0.191], ["Si", 0.3333, 0.6667, 0.191], ["Si", 0.3333, 0.1667, 0.191], ["Si", 0.5, 0.5, 0.191], ["Si", 0.6667, 0.8333, 0.191], ["Si", 0.5, 1.0, 0.191], ["Si", 0.6667, 0.3333, 0.191], ["Si", 0.8333, 0.6667, 0.191], ["Si", 0.8333, 0.1667, 0.191], ["C", 0.1667, 0.6667, 0.2029], ["C", 0.3333, 0.0, 0.2029], ["C", 0.1667, 0.1667, 0.2029], ["C", 0.3333, 0.5, 0.2029], ["C", 0.5, 0.8333, 0.2029], ["C", 0.5, 0.3333, 0.2029], ["C", 0.6667, 0.6667, 0.2029], ["C", 0.8333, 0.0, 0.2029], ["C", 0.6667, 0.1667, 0.2029], ["C", 0.8333, 0.5, 0.2029], ["C", 0.0, 0.8333, 0.2029], ["C", 0.0, 0.3333, 0.2029], ["H", 0.1667, 0.6667, 0.2232], ["H", 0.3333, 0.0, 0.2232], ["H", 0.1667, 0.1667, 0.2232], ["H", 0.3333, 0.5, 0.2232], ["H", 0.5, 0.8333, 0.2232], ["H", 0.5, 0.3333, 0.2232], ["H", 0.6667, 0.6667, 0.2232], ["H", 0.8333, 0.0, 0.2232], ["H", 0.6667, 0.1667, 0.2232], ["H", 0.8333, 0.5, 0.2232], ["H", 0.0, 0.8333, 0.2232], ["H", 0.0, 0.3333, 0.2232], ["Sr", 0.58, 0.6108, 0.945], ["Sr", 0.2818, 0.5686, 0.7594], ["O", 0.9949, 0.4881, 0.55], ["O", 0.8704, 0.3798, 0.751], ["Sr", 0.6757, 0.9864, 0.9409], ["Sr", 0.5425, 0.3017, 0.6848], ["O", 0.2633, 0.4132, 0.6055], ["O", 0.8031, 0.0575, 0.7355], ["Sr", 0.7934, 0.4317, 0.9424], ["Sr", 0.1626, 0.5591, 0.5829], ["Sr", 0.1552, 0.8693, 0.7822], ["O", 0.7125, 0.8286, 0.9077], ["Sr", 0.4096, 0.6395, 0.6333], ["In", 0.8721, 0.2166, 0.8338], ["Sr", 0.6703, 0.8511, 0.7033], ["O", 0.035, 0.051, 0.9695], ["N", 0.326, 0.7996, 0.8484], ["O", 0.6591, 0.8322, 0.5509], ["Sr", 0.0367, 0.1835, 0.5808], ["O", 0.1489, 0.6367, 0.7914], ["O", 0.8048, 0.1653, 0.6054], ["O", 0.6971, 0.8378, 0.9684], ["O", 0.1495, 0.9459, 0.7363], ["O", 0.6566, 0.4781, 0.9082], ["Sr", 0.7799, 0.9662, 0.6365], ["O", 0.2437, 0.1671, 0.8626], ["O", 0.8736, 0.6903, 0.7722], ["O", 0.936, 0.551, 0.6055], ["Sr", 0.9659, 0.8548, 0.9421], ["N", 0.4647, 0.9393, 0.9658], ["N", 0.8077, 0.6363, 0.9641], ["Sr", 0.3123, 0.1991, 0.7483], ["Sr", 0.9697, 0.2252, 0.7688], ["O", 0.1828, 0.3555, 0.5503], ["N", 0.3829, 0.6697, 0.9669], ["N", 0.5034, 0.0018, 0.5557], ["Sr", 0.8252, 0.3507, 0.6368], ["N", 0.3944, 0.3804, 0.7908], ["Sr", 0.6469, 0.1545, 0.7527], ["Sr", 0.0885, 0.0091, 0.6881], ["Sr", 0.2188, 0.7212, 0.9429], ["In", 0.8456, 0.5189, 0.5703], ["In", 0.7365, 0.6614, 0.8836], ["N", 0.4156, 0.0644, 0.7836], ["N", 0.0292, 0.9871, 0.617], ["O", 0.0257, 0.0316, 0.7895], ["Sr", 0.5411, 0.802, 0.8687], ["N", 0.3314, 0.3321, 0.9795], ["O", 0.0236, 0.499, 0.9654], ["Sr", 0.0734, 0.2873, 0.9509], ["Sr", 0.527, 0.3333, 0.8694], ["O", 0.5514, 0.8389, 0.6645], ["O", 0.1609, 0.3255, 0.7367], ["Sr", 0.4194, 0.441, 0.5698], ["N", 0.6511, 0.4211, 0.8262], ["O", 0.4984, 0.6458, 0.7313], ["Sr", 0.8305, 0.8535, 0.817], ["Sr", 0.2847, 0.9966, 0.5771], ["Sr", 0.1902, 0.2131, 0.8186], ["In", 0.5081, 0.2606, 0.8017], ["Sr", 0.9418, 0.6054, 0.7306], ["N", 0.8813, 0.4986, 0.6824], ["N", 0.7675, 0.0114, 0.8488], ["O", 0.2985, 0.2597, 0.6812], ["O", 0.8602, 0.7789, 0.7067], ["N", 0.3241, 0.8056, 0.6071], ["Sr", 0.3164, 0.4764, 0.7017], ["Sr", 0.9148, 0.9057, 0.7483], ["O", 0.2103, 0.9165, 0.916], ["N", 0.5862, 0.7374, 0.8027], ["N", 0.0923, 0.3799, 0.8343], ["O", 0.337, 0.1983, 0.5517], ["Sr", 0.9258, 0.0337, 0.8851], ["Sr", 0.4394, 0.9634, 0.6466], ["O", 0.1858, 0.639, 0.7185], ["O", 0.9374, 0.1099, 0.673], ["O", 0.0455, 0.2517, 0.9075], ["In", 0.5188, 0.5382, 0.8233], ["N", 0.6639, 0.33, 0.5555], ["Sr", 0.2238, 0.3814, 0.8759], ["O", 0.1536, 0.8531, 0.9683], ["In", 0.6967, 0.1673, 0.5725], ["O", 0.1458, 0.8032, 0.552], ["O", 0.189, 0.493, 0.6637], ["O", 0.774, 0.1965, 0.7986], ["In", 0.2043, 0.6097, 0.8287], ["O", 0.6014, 0.2859, 0.9692], ["Sr", 0.9405, 0.267, 0.7066], ["Sr", 0.3474, 0.0842, 0.9504], ["Sr", 0.8742, 0.4798, 0.7941], ["Sr", 0.0826, 0.7837, 0.6262], ["In", 0.8059, 0.6475, 0.6734], ["O", 0.0051, 0.9979, 0.5516], ["N", 0.7666, 0.6316, 0.5512], ["O", 0.855, 0.167, 0.5502], ["O", 0.6081, 0.7728, 0.6041], ["In", 0.1122, 0.618, 0.6799], ["Sr", 0.2068, 0.9197, 0.8721], ["Sr", 0.3212, 0.9057, 0.7145], ["Sr", 0.1599, 0.2585, 0.6442], ["In", 0.4911, 0.8266, 0.578], ["O", 0.1981, 0.844, 0.6714], ["Sr", 0.5383, 0.9459, 0.8115], ["Sr", 0.8274, 0.8258, 0.5802], ["N", 0.5032, 0.5539, 0.8653], ["Sr", 0.6086, 0.5966, 0.7665], ["O", 0.4867, 0.1583, 0.7217], ["O", 0.8321, 0.1775, 0.9672], ["O", 0.5905, 0.208, 0.65], ["O", 0.3536, 0.6549, 0.5515]]}, "definitions": "The barrier for holes is the channel's valence edge less the insulator's, and that for electrons is the insulator's conduction edge less the channel's. By our own rule, the glass's valence edge passes over one filled level for every 20 anions, which in oxides usually puts it 0.2 to 0.7 eV under the highest, and with nitrogen can put it further. Its conduction edge passes over up to as many empty levels that are spread over fewer than ten atoms.", "notes_on_the_results": {"why_null": "Most of this design's stacks have no gap, so charge can cross their interfaces and pin the line-up. The mean barriers are left null, as are those of each stack with no gap."}, "run_times": ["r²SCAN and HSE06 on the channel's crystal (8 atoms): 8 s on 16 vCPUs (Intel Xeon).", "melt, quench and vibrations of the glass with PET-MAD, 6 runs (106 atoms): 1,932 to 2,002 s each on 4 vCPUs (AMD EPYC).", "r²SCAN relaxation of the glass in the DFT code, 4 runs (106 atoms): 454 to 1,324 s each on 16 vCPUs (Intel Xeon).", "levels of the glass in the DFT code, once with HSE06 and twice with dielectric-dependent PBE0, 4 runs (106 atoms): 477 to 804 s each on 16 vCPUs (Intel Xeon).", "r²SCAN relaxation of the glass in the DFT code, with no result, 2 runs: 532 to 666 s each on 16 vCPUs (Intel Xeon).", "melt and quench of the insulator on the channel with PET-MAD, 10 runs (278 atoms): 475 to 4,343 s each on 16 vCPUs (AMD EPYC, Intel Xeon).", "r²SCAN relaxation of the stack in the DFT code, 10 runs (374 atoms): 410 to 1,245 s each on 16 vCPUs (Intel Xeon)."]}